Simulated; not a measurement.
{"formula": "BiTeCl", "space_group": "P6_3mc", "property": "an insulator's quasiparticle gap, as photoemission measures it", "method": {"name": "a repeat of G₀W₀, starting from the crystal as relaxed in r²SCAN+rVV10", "program": "VASP 6.6.1", "settings": {"start": "r²SCAN"}, "as_run": ["G₀W₀ was repeated only on a coarser k-mesh and with the smaller bases, with no estimate of the repeat's own error. The corrections for finer meshes and for the largest basis are our DFT code's in both results, and are unchecked."], "by_quantity": ["band gap, least direct gap: G₀W₀ from r²SCAN"], "the_first_calculation_in_general": "One step of many-body perturbation theory corrects a starting functional's band edges for screened exchange and correlation. Excitons, phonons and spin–orbit coupling, which usually lower absorption edges, are left out. Started from r²SCAN it averaged 0.1 eV above 24 simple solids' measured gaps, and started from HSE06 0.3, scattering by 0.2. From r²SCAN, shallow filled d levels left gaps too narrow, by 1.4 eV in CuCl and 0.5 in ZnO, probably partly because our basis is incomplete. Our DFT code calculates the quasiparticle levels. Our own scripts extrapolate them in plane waves and k-points, interpolate the corrections onto the crystal's denser bands, and for heavy atoms may estimate spin–orbit coupling from its effect in r²SCAN."}, "caution": "Some of these results are doubtful; see the notes after them.", "values": {"band_gap_by_G₀W₀_from_r²SCAN_in_eV": 2.13, "least_direct_gap_by_G₀W₀_from_r²SCAN_in_eV": 2.17, "excess_of_the_least_direct_gap_over_the_band_gap_by_G₀W₀_from_r²SCAN_in_eV": 0.03}, "structure": {"cell": {"a": 4.257, "c": 12.628}, "sites": [["Bi", "2b", "1/3", "2/3", 0], ["Te", "2b", "1/3", "2/3", 0.3619], ["Cl", "2a", 0, 0, 0.1324]], "relaxed_in": "r²SCAN+rVV10", "starting_structure": "a calculated one from the Materials Project"}, "notes_on_the_results": {"notes": ["VASP repeated G₀W₀ from r²SCAN on the ground state's structure, with its own PAW files, on 4 k-points. A band edge lies off that mesh, so the two codes are taken to differ there as they do on it. VASP also repeated the runs that extrapolate the basis, up to a cutoff of 165 eV in the screening, on a coarse mesh. The corrections for finer meshes and higher cutoffs are our DFT code's.", "Band gap by G₀W₀: 2.13 eV with VASP's runs in place of those of our DFT code, against 2.09 from our DFT code alone. The least direct gap is 2.17 eV, against 2.13.", "G₀W₀ was repeated only on a coarser k-mesh and with the smaller bases, with no estimate of the repeat's own error. The corrections for finer meshes and for the largest basis are our DFT code's in both results, and are unchecked."]}, "run_times": {"this_calculation": ["VASP, G₀W₀@r²SCAN quasiparticle energies with their ground state, 3 runs (6 atoms, 4 k-points): from 96 s (512 bands, 100 eV screening cutoff) to 4.0 min (1,008 bands, 165 eV screening cutoff) on 16 vCPUs, summing to 7.5 min."]}}